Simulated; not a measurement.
{"material": "Pm-3m YbHg(110) on P6/mmm HfB₂(10-11)", "family": "joints between two conductors", "design": {"substrate": "HfB2", "film": "YbHg", "fit": 1}, "method": "One abrupt interface between two stoichiometric slabs in vacuum, at 0 K, with the film strained to the substrate. Indices are on the axes of each space group's standard setting. Each crystal was relaxed beforehand in r²SCAN+rVV10 in VASP. The learned potential PET-MAD ranked its faces and endings, and with D3 chose the arrangement, and but for magnetic metals and some other magnets set the film's thinning and inner displacements and each slab's far face, which DFT holds as they are. r²SCAN+rVV10 in our DFT code (PAW, 480 eV, dipole correction) relaxed up to 6 Å on each side of the interface, and the same atoms of each slab alone, for up to three pairs of endings. The values are those of the pair with the highest work of separation less the cost of its two cuts, which is the potential's less what the bare slabs gain in DFT.", "check_against_measurements": {"summary": "The works were compared with published values for 30 pairs. The 6 pairs of solid elements, whose values rest on estimated surface energies, were 0.27 J/m² off (root mean square), but the 24 of a metal on a carbide, nitride or boride, mostly measured as liquid drops and then raised by 28% (the median by which the solid metals' calculated surface energies exceed their liquids' measured surface tensions), were 1.3 J/m² too high on average, and their differences hardly beat predicting none (1.15 against 1.26 J/m²). The work functions of 41 faces, nearly all of elements, were 0.31 eV off, and 0.11 eV too low on average. Works between other compounds, and the distance, are unchecked. About a fifth of the library was added after this comparison: most of its magnets, ordered alloys and semimetals, every crystal of over 24 atoms, and those with Pr, Nd or a noble gas.", "properties": {"work of separation": {"bar": "missed, with an error in a change of 1.18 J/m², against a bar of 0.45 and 1.44 for predicting no change", "least_change_taken_as_resolved": "1.45 J/m²"}, "contact potential": {"bar": "missed, with an error in a change of 0.41 eV, against a bar of 0.30 and 0.82 for predicting no change", "least_change_taken_as_resolved": "0.45 eV"}}}, "warnings": ["Nothing tests how far the two crystals would react in time, or whether this interface could be grown. Other faces, endings or oxygen contents can give very different values."], "substrate": {"formula": "HfB2", "space_group": "P6/mmm", "lattice_lengths_A": [3.133, 3.133, 3.475], "face": "(10-11)", "cells_in_the_ending": 1, "outer_planes_before_relaxing": "B, Hf at 0.4 Å, B at 0.7 Å, B at 2.1 Å", "on_the_relaxed_bare_face": "each element's outermost atom lies at a depth of 0.0 Å for B and 0.2 Å for Hf", "bare_work_function_eV": 4.35}, "film": {"formula": "YbHg", "space_group": "Pm-3m", "lattice_lengths_A": [3.637, 3.637, 3.637], "face": "(110)", "cells_in_the_ending": 1, "outer_planes_before_relaxing": "YbHg, YbHg at 2.6 Å", "on_the_relaxed_bare_face": "each element's outermost atom lies at a depth of 0.0 Å for Yb and 0.2 Å for Hg", "note": "The lattice lengths are the unstrained crystal's, and the bare levels the strained film's.", "bare_work_function_eV": 3.43}, "fit": "3 cells of YbHg(110) on 4 of HfB₂(10-11), with [1-11] along [1-210], in 55.2 Å² and 102 atoms; the film is strained by −0.5% and −1.0% in the plane and +0.7% along its normal", "values": {"work_of_separation_J_per_m2": 2.37, "shortest_distance_across_A": 2.47, "contact_potential_eV": -0.92}, "standard_errors": {}, "definitions": {"work_of_separation_J_per_m2": "The energy to part the interface into two relaxed slabs, with the film still strained.", "shortest_distance_across_A": "The shortest distance between an atom of the substrate and one of the film.", "contact_potential_eV": "The film's work function less the substrate's, on the bare faces that join."}, "search": ["the learned potential PET-MAD, with D3's dispersion, relaxed 32 placings, and has a work of separation of 2.46 J/m² for this one", "HfB₂ ends, before relaxing and in one cell of its face, in B, Hf at 0.4 Å, B at 0.7 Å, B at 2.1 Å", "YbHg ends, before relaxing and in one cell of its face, in YbHg, YbHg at 2.6 Å", "the potential has no spin, and was given Ca in place of Yb"], "other_endings": [], "bonding": "shortest distance across 2.47 Å (Hg–B, the film's atom first); contacts within 1.17 times their covalent radii and 0.7 Å of both atoms' shortest: Hg–B 1.8 per nm² at 2.47 Å, Yb–B 7.2 per nm² at 2.54–2.79 Å, Hg–Hf 9.0 per nm² at 3.05–3.34 Å, Yb–Hf 7.2 per nm² at 3.17–3.39 Å", "structure": {"cell_A": [[-6.266, 0.0, 0.0], [0.0, -8.818, 0.0], [0.0, 0.0, 38.4]], "symbols": "B Hf B B Hf B B Hf B B Hf B B Hf B B Hf B B Hf B B Hf B B Hf B B Hf B B Hf B B Hf B B Hf B B Hf B B Hf B B Hf B B Hf B B Hf B B Hf B B Hf B B Hf B B Hf B B Hf B B Hf B Yb Hg Yb Hg Yb Hg Yb Hg Yb Hg Yb Hg Yb Hg Yb Hg Yb Hg Yb Hg Yb Hg Yb Hg Yb Hg Yb Hg Yb Hg", "substrate_atoms": 72, "positions_from_the_learned_potential_A": [[-4.7, -2.13, 6.97], [-3.13, -3.98, 7.23], [-3.13, -1.51, 7.45], [-3.13, -0.36, 8.98], [-4.7, -2.28, 9.37], [-3.13, -4.2, 9.67], [-3.13, -3.08, 11.12], [-3.13, -0.59, 11.47], [-4.7, -2.53, 11.82], [-4.7, -1.41, 13.24], [-3.13, -3.34, 13.6], [-3.13, -0.86, 13.95], [-4.7, -4.15, 15.38], [-4.7, -1.67, 15.71], [-3.13, -3.58, 16.09], [-3.13, -2.46, 17.6], [-4.7, -4.36, 17.83], [-4.7, -1.86, 18.12], [-1.56, -2.13, 6.97], [-6.26, -3.98, 7.23], [-6.26, -1.51, 7.45], [-6.27, -0.36, 8.98], [-1.57, -2.28, 9.37], [-0.0, -4.2, 9.67], [-6.27, -3.08, 11.12], [-0.0, -0.59, 11.47], [-1.57, -2.53, 11.82], [-1.57, -1.41, 13.24], [-0.0, -3.34, 13.59], [-0.0, -0.86, 13.95], [-1.57, -4.15, 15.39], [-1.57, -1.67, 15.72], [-0.01, -3.58, 16.08], [-0.0, -2.44, 17.53], [-1.55, -4.37, 17.87], [-1.57, -1.83, 18.18], [-3.13, -6.54, 6.97], [-1.57, -8.39, 7.23], [-1.56, -5.92, 7.45], [-1.57, -4.77, 8.98], [-3.13, -6.69, 9.37], [-1.57, -8.6, 9.67], [-1.57, -7.49, 11.12], [-1.57, -5.0, 11.47], [-3.13, -6.93, 11.82], [-3.13, -5.82, 13.24], [-1.57, -7.75, 13.59], [-1.57, -5.27, 13.95], [-3.13, -8.56, 15.38], [-3.13, -6.07, 15.7], [-1.57, -8.0, 16.07], [-1.56, -6.89, 17.58], [-3.14, -8.77, 17.83], [-3.14, -6.29, 18.11], [-6.26, -6.54, 6.97], [-4.7, -8.39, 7.23], [-4.7, -5.92, 7.45], [-4.7, -4.77, 8.98], [-0.0, -6.69, 9.37], [-4.7, -8.6, 9.67], [-4.7, -7.49, 11.12], [-4.7, -5.0, 11.47], [-6.27, -6.93, 11.82], [-0.0, -5.82, 13.24], [-4.7, -7.75, 13.59], [-4.7, -5.27, 13.95], [-0.0, -8.56, 15.38], [-0.0, -6.07, 15.69], [-4.7, -8.0, 16.07], [-4.71, -6.86, 17.56], [-6.25, -8.77, 17.82], [-0.0, -6.27, 18.07], [-3.55, -2.83, 31.43], [-0.42, -2.83, 31.14], [-5.64, -1.36, 28.54], [-4.59, -4.29, 28.74], [-3.55, -2.82, 25.89], [-0.42, -2.82, 25.89], [-5.67, -1.38, 23.13], [-4.53, -4.28, 23.23], [-3.26, -2.65, 20.38], [-0.13, -2.81, 20.23], [-5.64, -5.77, 31.43], [-2.51, -5.77, 31.14], [-1.46, -4.3, 28.54], [-0.41, -7.23, 28.74], [-5.64, -5.76, 25.89], [-2.51, -5.76, 25.89], [-1.43, -4.29, 23.08], [-0.42, -7.24, 23.34], [-5.72, -5.84, 20.58], [-2.69, -5.64, 20.45], [-1.46, -8.7, 31.43], [-4.59, -8.71, 31.14], [-3.55, -7.24, 28.54], [-2.5, -1.36, 28.74], [-1.46, -8.7, 25.89], [-4.59, -8.7, 25.89], [-3.57, -7.23, 23.19], [-2.55, -1.36, 23.3], [-1.51, -8.59, 20.69], [-4.66, -8.76, 20.47]], "relaxed_positions_A": [[-4.7, -2.13, 6.97], [-3.13, -3.98, 7.23], [-3.13, -1.51, 7.45], [-3.13, -0.36, 8.98], [-4.7, -2.28, 9.37], [-3.13, -4.2, 9.67], [-3.13, -3.08, 11.12], [-3.13, -0.59, 11.47], [-4.7, -2.53, 11.82], [-4.7, -1.41, 13.24], [-3.13, -3.34, 13.61], [-3.13, -0.85, 13.94], [-4.7, -4.15, 15.4], [-4.7, -1.66, 15.73], [-3.13, -3.58, 16.12], [-3.13, -2.47, 17.61], [-4.7, -4.37, 17.84], [-4.7, -1.9, 18.14], [-1.56, -2.13, 6.97], [-6.26, -3.98, 7.23], [-6.26, -1.51, 7.45], [-6.27, -0.36, 8.98], [-1.57, -2.28, 9.37], [-0.0, -4.2, 9.67], [-6.27, -3.08, 11.12], [0.0, -0.59, 11.47], [-1.57, -2.53, 11.82], [-1.57, -1.41, 13.24], [-0.0, -3.34, 13.6], [-0.0, -0.85, 13.95], [-1.57, -4.16, 15.41], [-1.57, -1.66, 15.74], [-0.01, -3.58, 16.11], [-0.0, -2.44, 17.54], [-1.55, -4.39, 17.89], [-1.58, -1.85, 18.22], [-3.13, -6.54, 6.97], [-1.57, -8.39, 7.23], [-1.56, -5.92, 7.45], [-1.57, -4.77, 8.98], [-3.13, -6.69, 9.37], [-1.57, -8.6, 9.67], [-1.57, -7.49, 11.12], [-1.57, -5.0, 11.47], [-3.13, -6.93, 11.82], [-3.13, -5.82, 13.24], [-1.57, -7.75, 13.6], [-1.57, -5.25, 13.95], [-3.14, -8.56, 15.39], [-3.13, -6.07, 15.75], [-1.57, -7.99, 16.09], [-1.57, -6.9, 17.63], [-3.14, -8.79, 17.81], [-3.14, -6.33, 18.19], [-6.26, -6.54, 6.97], [-4.7, -8.39, 7.23], [-4.7, -5.92, 7.45], [-4.7, -4.77, 8.98], [-0.0, -6.69, 9.37], [-4.7, -8.6, 9.67], [-4.7, -7.49, 11.12], [-4.7, -5.0, 11.47], [-6.27, -6.93, 11.82], [0.0, -5.82, 13.24], [-4.7, -7.75, 13.6], [-4.7, -5.26, 13.95], [0.0, -8.56, 15.4], [-0.0, -6.07, 15.74], [-4.7, -7.99, 16.1], [-4.7, -6.86, 17.58], [-6.26, -8.79, 17.84], [-0.01, -6.29, 18.14], [-3.54, -2.79, 31.24], [-0.41, -2.79, 30.96], [-5.63, -1.32, 28.35], [-4.58, -4.26, 28.55], [-3.54, -2.79, 25.71], [-0.41, -2.79, 25.71], [-5.68, -1.33, 23.04], [-4.51, -4.23, 23.09], [-3.26, -2.58, 20.33], [-0.15, -2.82, 20.25], [-5.63, -5.73, 31.24], [-2.5, -5.73, 30.96], [-1.45, -4.26, 28.35], [-0.4, -7.2, 28.55], [-5.63, -5.73, 25.71], [-2.5, -5.73, 25.71], [-1.41, -4.24, 22.99], [-0.43, -7.2, 23.2], [-5.63, -5.86, 20.56], [-2.67, -5.54, 20.49], [-1.45, -8.67, 31.24], [-4.59, -8.67, 30.96], [-3.54, -7.2, 28.35], [-2.49, -1.32, 28.55], [-1.45, -8.66, 25.71], [-4.59, -8.66, 25.71], [-3.57, -7.2, 23.1], [-2.54, -1.32, 23.12], [-1.56, -8.42, 20.58], [-4.69, -8.76, 20.46]], "largest_force_eV_per_A": 0.044}, "run_times": ["structure search with the learned potential PET-MAD and D3 (102 atoms): 145 s on 16 vCPUs (AMD EPYC).", "r²SCAN+rVV10 relaxation of a slab in our DFT code, 2 runs (30 to 102 atoms): 195 to 1,087 s each on 16 vCPUs (AMD EPYC).", "r²SCAN+rVV10 single point of a slab in our DFT code, 2 runs (30 to 102 atoms): 252 to 1,337 s each on 16 vCPUs (AMD EPYC).", "r²SCAN+rVV10 relaxation of a slab in our DFT code (72 atoms): 62 s on 16 vCPUs (AMD EPYC).", "r²SCAN+rVV10 single point of a slab in our DFT code (72 atoms): 59 s on 16 vCPUs (AMD EPYC)."]}